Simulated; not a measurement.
{"formula": "Rb2Sr2NpS6", "space_group": "C2/m", "property": "magnetic ground state among collinear orders", "method": {"name": "r²SCAN+rVV10", "program": "dft", "known_error": "On compounds of Ce, Yb and the actinides in our tests, it told rightly whether a magnet has a net moment or is an antiferromagnet in 29 of 41, and gave moments to 30 of 43 that have no magnetic order."}, "notes": ["The moments are spins alone, and a site's is that within a sphere whose radius is about 0.4 of its atom's shortest bond.", "A label such as S1 counts that element's sites, in the structure's order.", "The values with spin–orbit coupling rest on a further run, with no atom moved and the spins started along c. All the others leave it out. A small change in an actinide's spin doesn't show that the coupling matters little.", "A partly filled 5f shell has several states in r²SCAN, and a calculation can end in one that is up to 0.1 eV per atom above the lowest, with another gap and another ranking of the magnetic orders.", "The moments on neptunium are the spins alone, without the orbital moment, which opposes the spin and is usually as large or larger. The real moments on neptunium, and their order, may be quite different, or they may vanish.", "r²SCAN puts the filled 5f levels of neptunium too high and the empty ones too low, so the real gap may be much wider than r²SCAN's."], "caution": "Some of these results are doubtful; see the notes after them.", "values": {"magnetic_order": "antiferromagnetic", "kind_of_order_is_decided_in_this_method": true, "net_moment_μB_per_formula_unit": 0.0, "site_moments_μB": {"Np": [1.68, -1.68], "S1": [0.1, -0.1], "S2": [0.1, -0.1]}, "with_spin_orbit": {"sizes_of_spin_moments_μB": {"Np": 1.49}}, "without_it_on_the_same_k_points": {"sizes_of_spin_moments_μB": {"Np": 1.68}}, "list_of_orders": [{"order": "the ground state's order (spins opposed in half of the Np–Np pairs at 7.18 Å and all at 8.03 Å)", "energy_meV_per_magnetic_atom": -1.8}, {"order": "spins opposed in all of the Np–Np pairs at 7.18 Å and none at 8.03 Å", "energy_meV_per_magnetic_atom": -1.6}, {"order": "spins opposed in half of the Np–Np pairs at 7.18 Å and none at 8.03 Å", "energy_meV_per_magnetic_atom": -1.6}, {"order": "spins opposed in all of the Np–Np pairs at 7.18 Å and all at 8.03 Å", "energy_meV_per_magnetic_atom": -1.6}, {"order": "parallel spins", "energy_meV_per_magnetic_atom": 0}]}, "structure": {"cell": {"a": 7.317, "b": 12.346, "c": 8.027, "beta": 108.35}, "sites": [["Rb", "4g", 0, 0.1771, 0], ["Sr", "4h", 0, 0.3357, 0.5], ["Np", "2c", 0, 0, 0.5], ["S", "4i", 0.2185, 0, 0.3061], ["S", "8j", 0.2126, 0.1469, 0.6933]], "relaxed_in": "r²SCAN+rVV10", "starting_structure": "a calculated one from the Alexandria database"}, "ground_state": {"method": "r²SCAN+rVV10", "program": "dft", "energy_above_hull_meV_per_atom": 99}, "notes_on_the_results": {"notes": ["By their coarse meshes of k-points, the list's energies can be several meV off.", "Spins are opposed in half of the Np–Np pairs at 7.18 Å and in all at 7.32 Å. The spins form alternating (1 1 −1) layers, 5.5 Å apart. With its spins parallel, the net moment is 1.00 μB per formula unit, which counts the spin outside the spheres too. The spins lie 7.2 Å or more apart and hardly couple, so they would be paramagnetic at all but the lowest temperatures.", "This is the lowest state found from seven collinear starts. The list's distances and energies, per Np, are from rougher runs with fewer k-points, on the structure relaxed from parallel spins. With the full k-points, and relaxed only where that promised a gain, this state lies 1.7 meV per Np below parallel spins. Relaxing this order promised next to no gain, so its structure is the one to which the parallel start relaxed. The list leaves out further states, from −0.6 up."]}}